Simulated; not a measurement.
{"formula": "C14H10N2O", "space_group": "P-1", "property": "relaxed structure and formation energy", "method": {"name": "r²SCAN+rVV10", "program": "dft", "known_error": "On molecular and organic crystals with hydrogen in our tests, none with a Hubbard U, it put 14 formation energies 0.1 eV per atom below their measured enthalpies, and made volumes 5% too small, on average. Its competing phases and elements may have used any of our builds. Put on one zero, their energies agreed within 0.13 meV per atom in nine of ten, but about one magnetic run in fifty ended in another state."}, "notes": ["A learned potential took the relaxation's first steps, and DFT finished it. No distortion of lower symmetry was looked for, except any that an order of spins or orbitals brings, so the crystal may be unstable against one.", "The hull is built from a list of measured and predicted phases of these elements, in the same method. Most of those were relaxed by a learned potential and then loosely by DFT, which in a few left the potential's cell as it was.", "The formation energy leaves out zero-point energy, which matters with so much hydrogen, and in our tests those of compounds rich in N–H bonds lay 0.06 to 0.19 eV per atom below their measured enthalpies.", "The cohesive energy is relative to free atoms, and not to free molecules.", "An organic compound can lie far above the hull and still keep, since its bonds change only over high barriers.", "The groups are judged by their atoms' distances, and leave out bonds to metals.", "A label such as C1 counts that element's sites, in the structure's order.", "The formation energy is relative to graphite, H₂ molecules, O₂ molecules and N₂ molecules.", "Our list of phases has no other structure of this formula, so none was compared.", "In a crystal of molecules, the gap in r²SCAN+rVV10 was typically 35 to 45% narrower than by G₀W₀ in our tests."], "structure": {"cell": {"a": 7.802, "b": 8.614, "c": 8.761, "alpha": 67.04, "beta": 73.76, "gamma": 74.84}, "sites": [["C", "2i", 0.0026, 0.3322, 0.2183], ["C", "2i", 0.0464, 0.9311, 0.7889], ["C", "2i", 0.0517, 0.5148, 0.7412], ["C", "2i", 0.0635, 0.5961, 0.2152], ["C", "2i", 0.11, 0.7912, 0.7345], ["C", "2i", 0.1295, 0.0446, 0.1171], ["C", "2i", 0.179, 0.3061, 0.121], ["C", "2i", 0.245, 0.5657, 0.1226], ["C", "2i", 0.2428, 0.1607, 0.0733], ["C", "2i", 0.2911, 0.7762, 0.625], ["C", "2i", 0.3194, 0.743, 0.475], ["C", "2i", 0.392, 0.2082, 0.4455], ["C", "2i", 0.4412, 0.8015, 0.6638], ["C", "2i", 0.4918, 0.7343, 0.3752], ["H", "2i", 0.0195, 0.711, 0.248], ["H", "2i", 0.1333, 0.0249, 0.7531], ["H", "2i", 0.188, 0.484, 0.6743], ["H", "2i", 0.18, 0.9315, 0.0807], ["H", "2i", 0.2084, 0.7267, 0.4342], ["H", "2i", 0.2745, 0.1864, 0.4181], ["H", "2i", 0.38, 0.1414, 0.0024], ["H", "2i", 0.4205, 0.3992, 0.01], ["H", "2i", 0.4272, 0.8281, 0.7783], ["H", "2i", 0.4866, 0.2939, 0.7398], ["O", "2i", 0.3594, 0.6601, 0.0839], ["N", "2i", 0.2888, 0.4245, 0.0752], ["N", "2i", 0.3641, 0.2418, 0.5878]], "relaxed_in": "r²SCAN+rVV10", "before_relaxation": {"source": "a measured one from the Crystallography Open Database", "space_group": "P-1", "cell": {"a": 7.728, "b": 8.722, "c": 8.953, "alpha": 69.2, "beta": 74.19, "gamma": 75.68}, "sites": [["C", "2i", 0.0021, 0.3292, 0.2183], ["C", "2i", 0.0441, 0.934, 0.7859], ["C", "2i", 0.0536, 0.5174, 0.7414], ["C", "2i", 0.0594, 0.5937, 0.2131], ["C", "2i", 0.1083, 0.7948, 0.7332], ["C", "2i", 0.1313, 0.0437, 0.1182], ["C", "2i", 0.1777, 0.3044, 0.1215], ["C", "2i", 0.2424, 0.5648, 0.12], ["C", "2i", 0.2427, 0.1605, 0.0731], ["C", "2i", 0.2906, 0.7802, 0.6234], ["C", "2i", 0.3143, 0.7506, 0.475], ["C", "2i", 0.3898, 0.2082, 0.446], ["C", "2i", 0.4438, 0.8015, 0.6621], ["C", "2i", 0.4866, 0.7424, 0.3756], ["H", "2i", 0.019, 0.696, 0.241], ["H", "2i", 0.118, 0.016, 0.752], ["H", "2i", 0.175, 0.494, 0.6792], ["H", "2i", 0.181, 0.947, 0.084], ["H", "2i", 0.211, 0.737, 0.44], ["H", "2i", 0.28, 0.191, 0.4204], ["H", "2i", 0.365, 0.144, 0.012], ["H", "2i", 0.407, 0.401, 0.017], ["H", "2i", 0.434, 0.823, 0.766], ["H", "2i", 0.498, 0.28, 0.728], ["O", "2i", 0.3554, 0.6604, 0.0805], ["N", "2i", 0.2875, 0.4234, 0.0749], ["N", "2i", 0.3656, 0.2373, 0.5879]]}}, "values": {"formation_energy_eV_per_atom": -0.069, "energy_above_hull_meV_per_atom": 184, "cohesive_energy_eV_per_atom": 5.39, "band_gap_eV": 2.94, "gap_is_direct": false, "least_direct_gap_eV": 2.97, "density_g_per_cm3": 1.44, "volume_Å3_per_atom": 9.5, "magnetic_order": "none", "covalent_groups_of_non_metals_per_formula_unit": {"C14H10N2O": 1}, "dimensions_of_bonding": 0, "is_polar": false, "nearest_neighbours_Å": {"H–N": 1.04, "C–H": 1.08, "C–O": 1.25, "C–N": 1.33, "C–C": 1.36}, "neighbours": {"C1, C5 and C10": "3 C at 1.39 to 1.48 Å", "C2, C3, C4, C6, C9, C11 and C13": "1 H at 1.08 to 1.09 Å and 2 C at 1.36 to 1.44 Å (C–C–C 119 to 122°)", "C7": "1 N at 1.37 Å and 2 C at 1.40 and 1.41 Å", "C8": "1 O at 1.25 Å, 1 N at 1.37 Å and 1 C at 1.44 Å", "C12 and C14": "1 H at 1.09 Å, 1 N at 1.33 to 1.34 Å and 1 C at 1.39 Å (N–C–C 124°)", "H1, H2, H3, H4, H5, H6, H7, H9 and H10": "1 C at 1.08 to 1.09 Å", "H8": "1 N at 1.04 Å, facing 1 O at 1.72 Å (N–H···O 175°)", "O": "1 C at 1.25 Å", "N1": "1 H at 1.04 Å and 2 C at 1.37 Å (C–N–C 125°)", "N2": "2 C at 1.33 and 1.34 Å (117° apart)"}, "lowest_mixture_of_other_formulas": [{"formula": "C", "share_of_atoms": 0.5}, {"formula": "NH3·H2O", "space_group": "Pbca", "share_of_atoms": 0.259, "formation_energy_eV_per_atom": -0.675}, {"formula": "NH3", "space_group": "P2_13", "share_of_atoms": 0.148, "formation_energy_eV_per_atom": -0.365, "structure_is_from": "the Materials Project"}, {"formula": "CH4", "space_group": "I-43m", "share_of_atoms": 0.093, "formation_energy_eV_per_atom": -0.258, "structure_is_from": "the Materials Project"}], "energy_above_that_mixture_meV_per_atom": 184}, "measured": ["Measured at 100 K: a = 7.728 Å, b = 8.722 Å, c = 8.953 Å, α = 69.20°, β = 74.19° and γ = 75.68° (Sommer et al., Inorganic chemistry, 2015; COD 4343606). The relaxed volume is 4.2% smaller. In the measured cell, the relaxed fractional coordinates put every atom but H within 0.08 Å of its measured place, and every H within 0.18 Å. A measured place of H is often rough, above all where it was found with X-rays, which hardly see H and put it too near the atom that it is bonded to."], "notes_on_the_results": {"notes": ["The strongest bonds, judged by their lengths, form separate C₁₄H₁₀ON₂ groups, and the shortest contact between those is H–O at 1.72 Å. Between atoms other than H it is O–N at 2.76 Å.", "No moments survive from a start with parallel spins.", "The band gap is indirect, from the zone-boundary point k = (0.5, 0.5, 0.5) to a point near k = (0.36, 0.44, 0.13). At their nearest, the two edges' k-points lie 0.28 Å⁻¹ apart. The least direct gap lies at a point near k = (0.42, 0.46, 0.22). Here k is in the reciprocal axes of the conventional cell."]}, "run_times": {"relaxation_and_ground_state": ["The learned potential PET-MAD, first guess at the structure, which DFT may not use (54 atoms): 26 s on 4 vCPUs (Intel Xeon).", "r²SCAN+rVV10 single point (54 atoms, 3×3×3 k-mesh, spin-polarised): 15 s on 16 vCPUs (AMD EPYC).", "r²SCAN+rVV10 relaxation, 3 runs (54 atoms): from 16 s (3×3×3 k-mesh, 2 steps) to 30 s (80 k-points, 2 steps) on 16 vCPUs (AMD EPYC), summing to 70 s.", "r²SCAN+rVV10 single point with band energies, 3 runs (54 atoms, 3×3×3 k-mesh): from 12 s (bands at 15 k-points) to 23 s (bands at 106 k-points) on 16 vCPUs (AMD EPYC), summing to 52 s.", "Together these used 38 vCPU-minutes."]}}